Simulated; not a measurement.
{"formula": "Ba6InAl", "space_group": "I4/mmm", "property": "plasma frequency and Fermi velocity", "method": {"name": "r²SCAN", "program": "The DFT code and BoltzTraP2 26.3.1", "known_error": "In our tests on 28 metals, its plasma frequencies missed the measured ones by 13% in the median and were mostly too high, most of all in the magnets Fe and FeSn, at 1.7 and 2.6 times the measured."}, "notes": ["BoltzTraP2 interpolated the bands from 13300 irreducible k-points. The sums over the Fermi surface are at 300 K, without spin–orbit coupling, averaged over magnetic domains. The plasma frequency is Drude's, unscreened. All electrons are taken to have one mean free path λ, which isn't calculated. Correlations that make electrons heavier are left out.", "These are the figures of the magnetic order that is given, and can change much with that order."], "caution": "The crystal's structure or ground state is in some doubt; see the notes after the results.", "values": {"plasma_frequency_eV": 1.52, "rms_fermi_velocity_1e5_m_per_s": 2.67, "resistivity_times_mean_free_path_1e-16_ohm_m2": 66.0, "lowest_plasma_frequency_eV": 0.74, "highest_plasma_frequency_eV": 1.79, "resistivity_times_mean_free_path_along_best_axis_1e-16_ohm_m2": 50.3, "resistivity_times_mean_free_path_along_worst_axis_1e-16_ohm_m2": 177}, "structure": {"cell": {"a": 6.06, "c": 22.768}, "sites": [["Ba", "4e", 0, 0, 0.2488], ["Ba", "8g", 0, 0.5, 0.0858], ["In", "2a", 0, 0, 0], ["Al", "2b", 0, 0, 0.5]], "relaxed_in": "r²SCAN", "starting_structure": "a calculated one from the Alexandria database"}, "ground_state": {"method": "r²SCAN", "program": "dft", "energy_above_hull_meV_per_atom": 60, "magnetic_order": "antiferromagnetic"}, "notes_on_the_results": {"notes": ["The plasma frequency is 1.79 eV in the ab plane and 0.74 along c, with a root mean square of 1.52. On their own k-mesh, these sums have 0.65 states per eV and atom at the Fermi level.", "The resistivity times λ is 50.3 × 10⁻¹⁶ Ω m² in the ab plane and 177 along c, with a harmonic mean of 66.0.", "The remaining notes are on the crystal's structure and ground state.", "Only some starts reach its moments, and DFT often gives such a metal moments that the real one lacks, so this one's may not be real.", "In its magnetic order, a distortion shifts atoms by up to 0.02 Å, which is averaged out in the structure that is given."]}, "run_times": {"this_property": ["r²SCAN single point with band energies, 34 runs (16 atoms, 144 k-points, spin-polarised): from 75 s (bands at 33 k-points) to 6.8 min (bands at 831 k-points) on 16 vCPUs (AMD EPYC), summing to 2.5 h.", "BoltzTraP2, band interpolation and Boltzmann transport, 5 runs (16 atoms, 22 bands): from 3 s (33 irreducible k-points) to 17 s (1,513 irreducible k-points) on 4 vCPUs (AMD EPYC), summing to 30 s.", "BoltzTraP2, band interpolation and Boltzmann transport, 2 runs (16 atoms, 22 bands): 89 s (4,521 irreducible k-points) and 12 min (13,300 irreducible k-points) on 32 vCPUs.", "Together these used 48 vCPU-hours."]}}